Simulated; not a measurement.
{"formula": "WTe3O12", "space_group": "P2", "property": "band gap under pressure", "method": {"name": "r²SCAN, from cells of slightly less and more volume with the shape and atoms relaxed, at 0 K", "program": "dft", "known_error": "In our tests of r²SCAN on nine mostly stiff crystals without moments, the gap's dE/d ln V was on average 1.0 eV from the measured one and its dE/dP 7 meV per GPa, though a soft crystal's error per GPa can be many times that."}, "notes": ["The slopes leave out spin–orbit coupling, which can change them.", "The remaining notes are on the crystal's structure and ground state.", "The gap in r²SCAN is typically 20 to 30% too narrow, by our tests."], "structure": {"cell": {"a": 4.89, "b": 8.403, "c": 5.17, "beta": 92.93}, "sites": [["W", "1a", 0, 0, 0], ["Te", "1b", 0, 0.1882, 0.5], ["Te", "1c", 0.5, 0.6809, 0], ["Te", "1d", 0.5, 0.4995, 0.5], ["O", "2e", 0.2027, 0.1638, 0.1957], ["O", "2e", 0.2094, 0.0283, 0.696], ["O", "2e", 0.2535, 0.3472, 0.6345], ["O", "2e", 0.2573, 0.8445, 0.1041], ["O", "2e", 0.285, 0.5204, 0.177], ["O", "2e", 0.2918, 0.6657, 0.675]], "relaxed_in": "r²SCAN", "starting_structure": "a calculated one from the Alexandria database"}, "values": {"gap_slope_with_pressure_meV_per_GPa": 68.4, "gap_slope_with_log_volume_eV": -4.92, "least_direct_gap_slope_with_log_volume_eV": -4.37, "hydrostatic_bulk_modulus_GPa": 71.9}, "ground_state": {"method": "r²SCAN", "program": "dft", "energy_above_hull_meV_per_atom": 73, "band_gap_eV": 2.48, "band_gap_with_spin_orbit_eV": 2.48, "magnetic_order": "none"}, "notes_on_the_results": {"notes": ["With 2% less and more volume (steps of 0.02 in ln V), and the shape and atoms relaxed, the pressure changes by +1.49 and −1.39 GPa, which is a bulk modulus of 71.9 GPa. Each 1% of volume changes a by 0.71%, b by 0.04% and c by 0.24%, and the angles too.", "The r²SCAN gap changes by +94 meV when squeezed and by −103 meV when stretched, so dE/d ln V is −4.92 eV and dE/dP is 68.4 meV per GPa.", "The least direct gap changes by +84 meV when squeezed and by −90 meV when stretched, so its dE/d ln V is −4.37 eV and its dE/dP is 60.7 meV per GPa.", "The remaining notes are on the crystal's structure and ground state.", "Another structure of this formula, one from the Materials Project in space group P-1, lies 62 meV per atom below the crystal."]}, "run_times": {"this_property": ["r²SCAN relaxation in a fixed cell, 7 runs (16 atoms, 180 k-points): from 15 s (1 step) to 34 s (7 steps) on 16 vCPUs (AMD EPYC), summing to 3.0 min.", "r²SCAN single point with band energies, 3 runs (16 atoms, 48 k-points, bands at 69 k-points): 10 to 13 s each on 16 vCPUs (AMD EPYC), summing to 34 s.", "Together these used 57 vCPU-minutes."]}}